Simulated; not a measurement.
{"formula": "Ra5SrSe6", "space_group": "C2/m", "property": "electric field gradients and quadrupole couplings", "method": {"name": "r²SCAN+rVV10", "program": "dft", "known_error": "In our tests on 74 crystals, 83 quadrupole couplings of various elements lay typically 10% from the measured ones, and within 25% four times in five, though small ones can be far off."}, "notes": ["The gradients are for atoms at rest. Vzz is the tensor's principal value of largest size. A coupling is the size of eQVzz/h, for the isotope's tabulated quadrupole moment Q (Stone, IAEA, INDC(NDS)-0833, 2021). A site's number counts its element's sites in the structure's order.", "The values leave out spin–orbit coupling.", "The remaining notes are on the crystal's structure and ground state.", "Nearly all the compounds of Ra from which the hull is built are copies of like elements' compounds, so a missing competing phase is likelier than usual.", "The gap in r²SCAN+rVV10 is typically 20 to 30% too narrow, by our tests.", "With spin–orbit coupling a gap in r²SCAN+rVV10 is usually too narrow, so it needn't be nearer the real one than the gap without."], "caution": "Some of these results are doubtful; see the notes after them.", "structure": {"cell": {"a": 8.231, "b": 14.25, "c": 8.222, "beta": 109.51}, "sites": [["Ra", "2a", 0, 0, 0], ["Ra", "4g", 0, 0.3322, 0], ["Ra", "4h", 0, 0.1663, 0.5], ["Sr", "2d", 0, 0.5, 0.5], ["Se", "4i", 0.2607, 0, 0.7433], ["Se", "8j", 0.2412, 0.3396, 0.7425]], "relaxed_in": "r²SCAN+rVV10", "starting_structure": "a guess, made by putting other elements into another crystal's structure, with its cell estimated from like compounds, by learned potentials and a fit to DFT's volumes"}, "values": {"sites": {"Ra1": {"Vzz_1e21_V_per_m2": -9.85, "asymmetry": 0.99}, "Ra2": {"Vzz_1e21_V_per_m2": -5.87, "asymmetry": 0.33}, "Ra3": {"Vzz_1e21_V_per_m2": 4.47, "asymmetry": 0.02}, "Sr": {"Vzz_1e21_V_per_m2": -0.162, "asymmetry": 0.08, "Vzz_axis": "at 54° to its shortest bond (to Se)", "isotope": "87Sr", "quadrupole_coupling_size_MHz": 1.2, "highest_NQR_line_MHz": 0.2}, "Se1": {"Vzz_1e21_V_per_m2": 2.99, "asymmetry": 0.39}, "Se2": {"Vzz_1e21_V_per_m2": 2.97, "asymmetry": 0.21}}}, "ground_state": {"method": "r²SCAN+rVV10", "program": "dft", "energy_above_hull_meV_per_atom": 18, "magnetic_order": "none"}, "notes_on_the_results": {"notes": ["We haven't compared a gradient at Ra1, Ra2 and Ra3 with measurement, so the known error doesn't cover it.", "Where the asymmetry is near 1, Vzz's sign and axis say little."]}, "run_times": {"this_property": ["r²SCAN+rVV10 single point with electric field gradients (12 atoms, 100 k-points): 21 s on 16 vCPUs (Intel Xeon)."]}}